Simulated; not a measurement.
{"material": "amorphous SiO₂/largely crystalline HfO₂ with an oxide layer of 75% U and 25% B", "family": "dipole layers between amorphous silica and largely crystalline hafnia", "design": {"dopant": "U", "codopant": "B", "share": 25}, "added_cations_1e14_per_cm2": {"B": 1.81, "U": 5.44}, "method": "Learned potentials made this structure. NEP89 quenched the two films, and PET-MAD relaxed them, and then, with every mass set to 25 u, melted the middle of the stack at 5000 K, held it at 3200 K for 4.5 ps, cooled it to 1400 K in 9 ps and then to 100 K, and relaxed it. r²SCAN at 500 eV (PAW, Γ point, dipole correction) then relaxed it for up to 12 steps, towards 0.12 eV/Å. Atoms tagged 0 stayed where the potentials put them, and those tagged 2 moved as one body. The undoped stacks' and crystalline oxides' values were calculated beforehand in the DFT code, with the same PAW files. A threshold shift is the vacuum step of a blank, which is the same stack with a layer of HfO₂, less this stack's.", "check_against_measurements": "This method missed its check: for six elements, differences between mean shifts were 0.32 V off, where 0.25 was allowed and predicting no change gives 0.44. That supports a large change's direction, and not its size. The other quantities are unchecked. No measured shift was compared for B. No measured shift was compared for U.", "limits": "There is no silicon channel, gate metal or fixed charge, and the layer was put at the interface by hand. The potentials have no explicit long-range electrostatics. PET-MAD's energies favour large dipoles more than r²SCAN's do, so it probably exaggerates differences between layers. The slab's free faces can set its gap. The melt's height is fixed by an assumed volume for each oxide, which the added thickness mostly repeats.", "note": "This is one small glass. Its step scatters from glass to glass by 0.6 to 1.2 V, depending on the layer, so only the mean of many is a prediction. A state's shares are as the DFT code divides it among the atoms, and another division would give other shares.", "zero_of_the_shifts": "The blank only adds HfO₂ to HfO₂, which should shift nothing, yet its vacuum step lies 0.26 ± 0.05 V from that of the stack with no layer, for an unknown cause. So the zero of these shifts is unsure by about that much, and those from the blank were mostly more negative than the measured ones.", "threshold_shift_of_all_cells_V": {"mean": -0.336, "standard_error": 0.064, "cells": 117, "mean_from_the_stack_with_no_layer": -0.076}, "r2SCAN": {"vacuum_step_hafnia_less_silica_eV": -1.349, "slab_gap_eV": 1.457, "highest_filled_state_shares": {"O": 0.95, "Si": 0.0, "Hf": 0.05, "U": 0.0, "B": 0.0}, "lowest_empty_state_shares": {"O": 0.08, "Si": 0.0, "Hf": 0.0, "U": 0.92, "B": 0.0}, "threshold_shift_V": -0.595, "largest_force_left_eV_per_angstrom": 0.093, "dopants": {"B": {"effective_coordination_number": 2.93, "oxygen_bond_angstrom": 1.365, "share_of_its_oxygens_on_Si": 0.5, "share_of_its_oxygens_on_Hf": 0.33}, "U": {"effective_coordination_number": 4.09, "oxygen_bond_angstrom": 1.974, "share_of_its_oxygens_on_Si": 0.12, "share_of_its_oxygens_on_Hf": 0.58}}, "Si_O_Si_bridges": 42, "oxygens_on_one_Si": 12, "O_O_bonds": 0}, "structure_from_the_learned_potentials": {"cell_angstrom": [10.5, 10.5, 30.0], "elements": "O O O O O Si Si O Si Si Si Si O O O O O O Si O O O Si O Si Si O Si Si O O O O O O Si O O O O Si O O O O Si Si Si O O O Si Si Si O O O O O O O Si O O O Si O O Si Si O O Hf Hf O Hf Hf O Hf O O O O O Hf O O O O Hf O O Hf Hf Hf Hf Hf O Hf O O Hf Hf O O O O O O O O Hf O O Hf O Hf O O O O O Hf O O Hf O O O O O Hf O O O O Hf O Hf O O O Hf O O O O O O O O O O O U O O O U B O O U O O O U O B U O O U", "tags": "11100010101011010011110001001100010111001110101101010011110111000111000021212112221112111112212111112221211122222222222121111112212221112112122211111111111111111111111111111", "positions_angstrom": [[7.264, 0.774, 9.723], [1.163, 8.003, 9.525], [2.441, 6.759, 14.627], [3.056, 2.138, 5.26], [9.836, 2.84, 7.553], [6.588, 8.017, 8.509], [9.084, 9.367, 12.004], [6.633, 6.939, 7.305], [2.746, 8.228, 9.275], [5.746, 5.693, 6.817], [7.705, 4.024, 12.551], [9.728, 3.36, 5.998], [0.377, 2.026, 12.265], [3.638, 1.642, 13.691], [7.892, 8.933, 8.355], [2.726, 1.052, 11.26], [4.562, 0.267, 6.427], [6.863, 2.815, 7.493], [7.958, 6.824, 10.908], [1.945, 3.503, 10.806], [7.598, 2.781, 11.503], [6.703, 7.217, 9.929], [1.737, 2.535, 6.093], [1.404, 1.349, 7.17], [3.181, 6.99, 6.673], [0.396, 6.595, 9.783], [0.522, 5.616, 8.502], [4.098, 9.515, 7.294], [0.099, 3.06, 13.508], [4.31, 9.842, 12.526], [2.936, 9.624, 8.445], [5.341, 8.984, 8.183], [10.031, 4.957, 6.123], [0.692, 2.52, 14.93], [1.696, 6.51, 6.272], [1.419, 1.981, 11.0], [3.676, 8.146, 10.579], [2.428, 3.151, 19.004], [3.284, 7.019, 8.307], [5.412, 4.876, 8.179], [3.996, 0.916, 12.321], [0.611, 1.589, 9.657], [7.828, 5.387, 11.621], [1.871, 3.975, 6.862], [6.437, 4.25, 13.548], [6.883, 3.196, 5.898], [1.865, 4.749, 11.818], [3.648, 3.095, 17.892], [3.531, 8.483, 6.171], [9.335, 6.847, 10.062], [0.426, 2.668, 5.138], [3.726, 8.405, 12.174], [5.512, 3.273, 8.293], [0.095, 1.511, 8.125], [9.255, 9.873, 10.484], [8.043, 8.082, 11.974], [1.114, 5.947, 11.071], [5.864, 9.72, 14.912], [6.562, 4.777, 5.768], [5.444, 1.338, 11.739], [8.344, 10.436, 12.985], [8.433, 10.263, 9.142], [9.449, 0.382, 8.027], [4.343, 6.039, 6.093], [8.344, 2.953, 5.29], [6.531, 1.874, 10.704], [5.604, 2.846, 9.802], [3.478, 2.154, 16.649], [0.892, 5.282, 6.963], [4.426, 1.811, 6.051], [4.299, 2.592, 7.474], [5.72, 2.302, 5.203], [7.298, 1.789, 24.432], [0.368, 8.305, 20.765], [2.046, 0.646, 24.852], [10.078, 1.734, 16.599], [3.798, 1.796, 24.432], [2.221, 4.261, 21.18], [2.21, 5.389, 19.169], [2.043, 5.899, 24.86], [0.295, 3.049, 22.853], [9.046, 8.339, 24.801], [5.522, 4.173, 21.116], [9.066, 4.171, 21.283], [3.628, 8.194, 20.572], [5.55, 0.645, 24.855], [1.5, 10.266, 13.885], [0.322, 8.181, 16.319], [7.292, 1.042, 19.314], [5.559, 5.002, 19.148], [9.188, 6.371, 17.857], [0.293, 5.574, 23.045], [3.793, 7.049, 24.429], [0.385, 2.904, 20.58], [9.046, 9.707, 23.323], [2.033, 9.074, 17.391], [8.873, 5.385, 19.691], [4.112, 6.284, 19.83], [7.381, 8.157, 20.681], [10.278, 1.921, 18.761], [9.043, 5.897, 24.862], [0.295, 1.792, 24.433], [5.547, 9.71, 23.327], [5.537, 8.904, 21.024], [5.545, 5.901, 24.859], [1.167, 0.456, 16.758], [2.101, 6.862, 17.619], [4.871, 2.872, 19.0], [7.298, 0.324, 23.034], [5.545, 3.088, 24.807], [9.046, 3.084, 24.815], [2.045, 9.713, 23.323], [2.042, 8.34, 24.795], [0.295, 8.3, 22.842], [7.296, 7.046, 24.432], [0.295, 0.327, 23.037], [9.045, 4.456, 23.34], [7.305, 3.047, 22.853], [5.542, 8.342, 24.801], [9.786, 5.744, 15.283], [3.796, 8.301, 22.843], [0.157, 9.179, 18.9], [2.584, 0.86, 15.266], [9.117, 1.693, 20.975], [5.179, 6.526, 15.323], [3.554, 2.614, 20.818], [1.756, 6.967, 20.375], [7.3, 8.296, 22.845], [3.794, 5.574, 23.046], [1.899, 1.632, 21.014], [3.799, 0.327, 23.039], [5.546, 4.462, 23.337], [2.047, 3.087, 24.807], [2.202, 8.317, 12.66], [9.04, 9.535, 21.15], [7.436, 3.927, 19.278], [0.294, 7.048, 24.429], [6.914, 6.428, 19.78], [9.16, 0.333, 19.429], [9.044, 0.641, 24.853], [6.568, 5.012, 17.127], [7.297, 5.573, 23.046], [2.043, 4.46, 23.336], [3.797, 3.049, 22.85], [3.338, 4.412, 15.013], [3.241, 9.647, 15.999], [9.066, 3.685, 13.43], [2.039, 9.355, 21.278], [8.576, 9.282, 15.004], [0.274, 4.705, 19.468], [4.833, 7.408, 12.875], [7.444, 6.634, 14.032], [5.376, 1.522, 21.241], [7.94, 8.912, 18.865], [9.13, 8.488, 17.237], [3.4, 5.098, 12.23], [8.897, 3.489, 16.614], [9.028, 1.136, 14.945], [7.048, 2.429, 20.715], [1.252, 9.227, 13.099], [1.052, 4.391, 13.189], [10.493, 8.922, 12.593], [6.665, 8.224, 14.434], [3.273, 9.134, 18.908], [9.034, 0.1, 17.326], [3.849, 4.744, 17.764], [1.634, 5.677, 15.835], [7.476, 7.503, 16.382], [8.686, 0.008, 14.357], [4.524, 5.465, 13.907], [9.232, 7.016, 20.785], [1.124, 4.442, 17.04], [8.151, 5.255, 16.108]]}, "structure_after_r2SCAN": {"cell_angstrom": [10.5, 10.5, 30.0], "elements": "O O O O O Si Si O Si Si Si Si O O O O O O Si O O O Si O Si Si O Si Si O O O O O O Si O O O O Si O O O O Si Si Si O O O Si Si Si O O O O O O O Si O O O Si O O Si Si O O Hf Hf O Hf Hf O Hf O O O O O Hf O O O O Hf O O Hf Hf Hf Hf Hf O Hf O O Hf Hf O O O O O O O O Hf O O Hf O Hf O O O O O Hf O O Hf O O O O O Hf O O O O Hf O Hf O O O Hf O O O O O O O O O O O U O O O U B O O U O O O U O B U O O U", "tags": "11100010101011010011110001001100010111001110101101010011110111000111000021212112221112111112212111112221211122222222222121111112212221112112122211111111111111111111111111111", "positions_angstrom": [[7.212, 0.733, 9.673], [1.154, 7.993, 9.533], [2.465, 6.623, 14.627], [3.056, 2.138, 5.26], [9.836, 2.84, 7.553], [6.588, 8.017, 8.509], [9.048, 9.289, 11.979], [6.633, 6.939, 7.305], [2.736, 8.224, 9.267], [5.746, 5.693, 6.817], [7.682, 3.944, 12.463], [9.728, 3.36, 5.998], [0.342, 1.954, 12.255], [3.583, 1.557, 13.674], [7.892, 8.933, 8.355], [2.702, 1.007, 11.236], [4.562, 0.267, 6.427], [6.863, 2.815, 7.493], [7.936, 6.765, 10.86], [1.87, 3.46, 10.793], [7.606, 2.688, 11.439], [6.672, 7.193, 9.918], [1.737, 2.535, 6.093], [1.404, 1.349, 7.17], [3.181, 6.99, 6.673], [0.366, 6.594, 9.769], [0.522, 5.616, 8.502], [4.098, 9.515, 7.294], [0.035, 2.982, 13.488], [4.258, 9.774, 12.528], [2.936, 9.624, 8.445], [5.341, 8.984, 8.183], [10.031, 4.957, 6.123], [0.605, 2.446, 14.914], [1.696, 6.51, 6.272], [1.387, 1.927, 10.996], [3.65, 8.111, 10.579], [2.365, 2.984, 18.936], [3.284, 7.019, 8.307], [5.412, 4.876, 8.179], [3.962, 0.847, 12.301], [0.583, 1.542, 9.659], [7.829, 5.306, 11.535], [1.871, 3.975, 6.862], [6.358, 4.143, 13.385], [6.883, 3.196, 5.898], [1.761, 4.704, 11.794], [3.595, 2.932, 17.834], [3.531, 8.483, 6.171], [9.299, 6.852, 10.005], [0.426, 2.668, 5.138], [3.677, 8.339, 12.174], [5.512, 3.273, 8.293], [0.095, 1.511, 8.125], [9.209, 9.857, 10.488], [8.005, 8.0, 11.958], [1.008, 5.912, 11.08], [5.852, 9.52, 14.871], [6.562, 4.777, 5.768], [5.408, 1.263, 11.7], [8.306, 10.322, 12.992], [8.423, 10.261, 9.127], [9.449, 0.382, 8.027], [4.343, 6.039, 6.093], [8.344, 2.953, 5.29], [6.492, 1.816, 10.666], [5.584, 2.838, 9.804], [3.426, 1.997, 16.587], [0.892, 5.282, 6.963], [4.426, 1.811, 6.051], [4.299, 2.592, 7.474], [5.72, 2.302, 5.203], [7.169, 1.58, 24.384], [0.251, 8.108, 20.721], [1.916, 0.437, 24.804], [10.004, 1.613, 16.594], [3.668, 1.587, 24.384], [2.08, 4.056, 21.122], [2.096, 5.191, 19.099], [1.913, 5.69, 24.812], [0.166, 2.84, 22.805], [8.916, 8.13, 24.753], [5.408, 3.982, 21.056], [8.924, 3.979, 21.224], [3.507, 7.98, 20.534], [5.421, 0.436, 24.807], [1.407, 10.169, 13.845], [0.25, 8.046, 16.294], [7.166, 0.811, 19.334], [5.459, 4.835, 19.1], [9.086, 6.206, 17.784], [0.164, 5.365, 22.997], [3.664, 6.84, 24.381], [0.28, 2.727, 20.561], [8.917, 9.498, 23.275], [1.959, 8.951, 17.36], [8.773, 5.2, 19.638], [3.983, 6.067, 19.802], [7.264, 7.965, 20.632], [10.184, 1.738, 18.75], [8.914, 5.688, 24.814], [0.165, 1.583, 24.384], [5.417, 9.501, 23.279], [5.418, 8.684, 20.97], [5.416, 5.692, 24.811], [1.102, 0.345, 16.731], [2.029, 6.691, 17.516], [4.8, 2.693, 18.945], [7.168, 0.115, 22.986], [5.415, 2.878, 24.759], [8.917, 2.875, 24.767], [1.915, 9.504, 23.275], [1.913, 8.131, 24.747], [0.165, 8.091, 22.794], [7.167, 6.837, 24.384], [0.165, 0.118, 22.989], [8.916, 4.247, 23.292], [7.175, 2.838, 22.805], [5.412, 8.133, 24.753], [9.767, 5.579, 15.263], [3.667, 8.092, 22.795], [0.063, 9.019, 18.844], [2.516, 0.723, 15.224], [8.988, 1.497, 20.954], [5.203, 6.265, 15.246], [3.441, 2.423, 20.768], [1.613, 6.772, 20.27], [7.171, 8.087, 22.797], [3.665, 5.364, 22.998], [1.786, 1.442, 20.947], [3.669, 0.118, 22.991], [5.416, 4.252, 23.289], [1.918, 2.878, 24.759], [2.165, 8.21, 12.675], [8.922, 9.336, 21.087], [7.333, 3.728, 19.238], [0.164, 6.839, 24.381], [6.809, 6.25, 19.715], [9.054, 0.157, 19.402], [8.915, 0.432, 24.805], [6.558, 4.854, 17.101], [7.168, 5.364, 22.998], [1.913, 4.251, 23.288], [3.668, 2.84, 22.802], [3.27, 4.289, 14.938], [3.156, 9.513, 15.952], [9.001, 3.602, 13.396], [1.915, 9.142, 21.22], [8.589, 9.154, 14.991], [0.158, 4.506, 19.415], [4.771, 7.317, 12.879], [7.466, 6.472, 13.953], [5.269, 1.34, 21.177], [7.854, 8.728, 18.795], [9.049, 8.361, 17.177], [3.305, 5.07, 12.184], [8.87, 3.378, 16.648], [8.946, 1.036, 14.946], [6.941, 2.257, 20.676], [1.19, 9.114, 13.068], [0.983, 4.326, 13.178], [10.449, 8.791, 12.537], [6.681, 8.067, 14.337], [3.2, 8.922, 18.861], [8.93, -0.023, 17.301], [3.789, 4.579, 17.693], [1.598, 5.512, 15.782], [7.398, 7.358, 16.298], [8.65, -0.104, 14.357], [4.486, 5.322, 13.806], [9.112, 6.814, 20.741], [1.122, 4.284, 17.023], [8.109, 5.124, 16.064]]}, "run_times": ["melt and quench of 2 cells with the learned potential PET-MAD, 64 runs (173 atoms): 2,401 to 6,276 s each on 4 vCPUs (AMD EPYC, Intel Xeon).", "r²SCAN relaxation, 126 runs (173 atoms): 574 to 7,458 s each on 16 vCPUs (AMD EPYC, Intel Xeon).", "HSE06 single point, 4 runs (173 atoms): 693 to 2,666 s each on 16 vCPUs (AMD EPYC, Intel Xeon)."]}